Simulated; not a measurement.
{"formula": "Li3Sc3HfSe8", "space_group": "R-3m", "property": "refractive index and optical absorption", "method": {"name": "r²SCAN by independent particles, moved to HSE06's gap, without excitons, local fields, phonons or spin–orbit coupling", "program": "dft", "known_error": "In our tests on 54 crystals with direct gaps over 1.2 eV, it missed the refractive index measured below the gap by 3% on average, while Abbe numbers were about a quarter too high, and absorption near the edge was often only half the measured."}, "notes": ["The onsets share the error of HSE06's gap. In our tests on 150 semiconductors to which it gave 1 to 4 eV, HSE06 missed the measured gap by 0.3 eV on average, and was up to about 1 eV too narrow in ionic ones.", "The remaining notes are on the crystal's structure and ground state.", "The gap in r²SCAN is typically 20 to 30% too narrow, by our tests.", "With spin–orbit coupling a gap in r²SCAN is usually too narrow, so it needn't be nearer the real one than the gap without."], "caution": "Some of these results are doubtful; see the notes after them.", "structure": {"cell": {"a": 7.69, "c": 19.313}, "sites": [["Li", "9d", 0.5, 0, 0.5], ["Sc", "9e", 0.5, 0, 0], ["Hf", "3a", 0, 0, 0], ["Se", "6c", 0, 0, 0.2531], ["Se", "18h", 0.165, 0.835, 0.0795]], "relaxed_in": "r²SCAN", "starting_structure": "a calculated one from the Alexandria database"}, "values": {"refractive_index_at_long_wavelengths": 2.69, "electronic_permittivity": 7.23, "refractive_index_at_589_nm": 3.03, "refractive_index_at_589_nm_by_polarisation": {"across c": 3.18, "along c": 2.72}, "birefringence_at_long_wavelengths": 0.259, "birefringence_at_589_nm": 0.46, "abbe_number": null, "onset_of_direct_absorption_at_1_per_μm_eV": 2.6, "onset_above_band_gap_eV": 0.83, "onset_of_direct_absorption_at_10_per_μm_eV": 2.75, "direct_absorption_at_589_nm_per_μm": 0.46, "efficiency_of_an_ideal_solar_cell_0.5_μm_thick_by_direct_absorption_percent": 13.9}, "ground_state": {"method": "r²SCAN", "program": "dft", "energy_above_hull_meV_per_atom": 1, "magnetic_order": "none"}, "notes_on_the_results": {"notes": ["Every transition is moved up by 0.48 eV, which makes the least direct gap 1.77 eV, as in HSE06. That is also its band gap.", "The transition across r²SCAN's least direct gap, at Γ, is weak: its Kane energy 2|p|²/m is 0.04 eV, as a mean over polarisations (0.06 across c and 0.00 along c). That is summed over the 2 transitions within about 0.03 eV of the lowest. The first transition at that point whose mean Kane energy is 1 eV or more lies 0.86 eV higher.", "Direct absorption that is under 1 per μm, but can still matter in a thick piece, begins at the least direct gap of 1.77 eV.", "Some polarisation reaches 1 per μm at 2.31 eV, and at 2.82 eV all of them do, a spread of 0.50 eV. By axis, it is first reached at 2.31 eV across c and 2.82 eV along c.", "Up to 9 eV, the mean ε₂, smoothed by 0.1 eV, has peaks of 13 at 3.3 eV, 9.2 at 5.2 eV and 6.5 at 8.1 eV.", "Light of 589 nm lies above the direct gap, so the index there is the real part of a complex one, which we haven't tested and which can change fast with the wavelength. The mean index rises by 0.4329 from 656 to 486 nm, for an Abbe number of 4.7, which doesn't count, since the crystal absorbs at or near those wavelengths.", "Sunlight (AM1.5G) offers 20.5 mA/cm² above the band gap of 1.77 eV, of which a film 500 nm thick on a mirror, with no reflection at its front, absorbs 10.4. With only the radiative loss of a perfect absorber with that gap, a film's efficiency would be 13.9%.", "Spin–orbit coupling, which is left out, narrows the least direct gap by 0.19 eV, and may move the onsets by as much. The absorption at 589 nm could then be much stronger."]}, "run_times": {"this_property": ["HSE06 single point (15 atoms, 4×4×4 k-mesh): 29 s on 16 vCPUs (Intel Xeon).", "r²SCAN single point with independent-particle optics (15 atoms, 4×4×4 k-mesh, 181 bands, k·p interpolation between the k-points): 2.1 min on 4 vCPUs (Intel Xeon).", "r²SCAN single point with independent-particle optics (15 atoms, 4×4×4 k-mesh, 1 k-point for the optics, 42 empty bands): 36 s on 4 vCPUs (Intel Xeon).", "Together these used 19 vCPU-minutes."]}}